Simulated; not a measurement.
{"formula": "Mg3P2", "space_group": "R-3c", "property": "spin–orbit splittings at the band edges", "method": {"name": "r²SCAN with spin–orbit coupling", "program": "dft", "known_error": "In our tests on 11 semiconductors with no atom heavier than tellurium, r²SCAN's split-off energies were typically 5% under the measured ones (in Carrier and Wei, arXiv:cond-mat/0403409), while its gaps are usually too narrow, and its spin splittings have had only one test against measurement (Sakano et al., arXiv:1205.3005)."}, "notes": ["The bands, and so the gap, were made self-consistent with spin–orbit coupling, with no atom moved.", "The crystal has an inversion, which with time reversal keeps every level twofold, so no band's spins are split.", "The remaining notes are on the crystal's structure and ground state.", "The gap in r²SCAN is typically 20 to 30% too narrow, by our tests."], "caution": "The crystal's structure or ground state is in some doubt; see the notes after the results.", "values": {"r²SCAN_gap_without_the_coupling_eV": 1.67, "r²SCAN_gap_with_the_coupling_eV": 1.67, "valence_top_at": "Γ", "conduction_bottom_at": "Γ", "valence_spin_splitting_meV": 0, "valence_spin_splitting_coefficient_α_eV_Å": 0, "conduction_spin_splitting_meV": 0, "conduction_spin_splitting_coefficient_α_eV_Å": 0}, "measured": ["Measured on Mg3P2 (Ia-3): band gap 1.6 eV (approximate value)."], "structure": {"cell": {"a": 6.612, "c": 16.44}, "sites": [["Mg", "18e", 0.2806, 0, 0.25], ["P", "12c", 0, 0, 0.1351]], "relaxed_in": "r²SCAN", "starting_structure": "a calculated one from the Open Quantum Materials Database"}, "ground_state": {"method": "r²SCAN", "program": "dft", "energy_above_hull_meV_per_atom": 73, "magnetic_order": "none"}, "notes_on_the_results": {"notes": ["Without the coupling, neither edge is a threefold level that lies clear of the other bands, so no split-off energy is given.", "The remaining notes are on the crystal's structure and ground state.", "The crystal lies 73 meV per atom above another structure of this formula, a measured one (COD 1011360) in space group Ia-3."]}, "run_times": {"this_property": ["r²SCAN+SOC single point with band energies (10 atoms, 50 k-points, with a search for the band edges over many further k-points): 8 s on 16 vCPUs (AMD EPYC)."]}}